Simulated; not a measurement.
{"series": "dissociative adsorption, as the crystal changes (reaction: B₂H₆(g) → BH₃* + BH₃(g); face: (001)-2×1; cover of the other sites: H; site: the two atoms of one dimer; strain: strained by −1.5% in its plane)", "what_changes": "the crystal", "about": "These values are gathered from the members' own records, and the series may have further members that aren't given here. A pair of members is compared in the methods that have both. The methods disagree on it if two put it in opposite orders, each by more than any stated margin, and it's otherwise too close to tell if one is within that margin. Signs are counted likewise. A percentage is null where the mean size is within the margin. Agreement between methods doesn't show that they're right.", "quantities": [{"quantity": "the adsorption energy, in eV", "methods_and_checks": [{"for": ["Ge, at the two atoms of one dimer (bare Ge and bare Ge)"], "about": "Plane-wave PAW DFT on slabs in the DFT code, with no zero-point terms. A learned potential proposed the structures, r²SCAN+rVV10 converged them, and any other method is a single point on those. This sort of step missed our check against measurements. Against 3 measured activation energies of hydrides' and HCl's sticking on Si(001) and Ge(001), with zero-point terms added and the lowest of our mechanisms for each, r²SCAN+rVV10 was off by 0.33 eV on average (98% of their mean size), and too low in each. On the same structures the error was 0.26 eV (77%) in HSE06-D3(BJ), 0.21 eV (62%) in rev-vdW-DF2, 0.19 eV (57%) in RPBE. An apparent activation energy of sticking is only a rough measure of the saddle's energy from the gas. RPBE has no dispersion term, so can put a state that dispersion binds, as it does a large adsorbed molecule, far too high. The methods' agreement is therefore also counted without it. A value “on a cluster” is a hybrid's on the slab, corrected to the named method on a cluster that is cut from it, and so isn't independent of that hybrid's."}, {"for": ["Si, at the two atoms of one dimer (bare Si and bare Si)"], "about": "Plane-wave PAW DFT on slabs in the DFT code, with no zero-point terms. A learned potential proposed the structures, r²SCAN+rVV10 converged them, and any other method is a single point on those. This sort of step missed our check against measurements. Against 3 measured activation energies of hydrides' and HCl's sticking on Si(001) and Ge(001), with zero-point terms added and the lowest of our mechanisms for each, r²SCAN+rVV10 was off by 0.33 eV on average (98% of their mean size), and too low in each. On the same structures the error was 0.26 eV (77%) in HSE06-D3(BJ), 0.21 eV (62%) in rev-vdW-DF2, 0.19 eV (57%) in RPBE. An apparent activation energy of sticking is only a rough measure of the saddle's energy from the gas. RPBE has no dispersion term, so can put a state that dispersion binds, as it does a large adsorbed molecule, far too high. The methods' agreement is therefore also counted without it."}], "members": [{"member": "Ge, at the two atoms of one dimer (bare Ge and bare Ge)", "note": "Its own record lists a doubt.", "r²SCAN+rVV10": -0.28, "HSE06-D3(BJ)": -0.36, "rev-vdW-DF2": -0.25, "RPBE": 0.1, "ωB97M-V on a cluster": -0.34}, {"member": "Si, at the two atoms of one dimer (bare Si and bare Si)", "note": "Its own record lists a doubt. Its largest rise ends at a product far above its lowest.", "r²SCAN+rVV10": -0.3, "HSE06-D3(BJ)": -0.39, "rev-vdW-DF2": -0.29, "RPBE": 0.1}], "agreement": {"margin": 0.03, "all methods but RPBE and ωB97M-V on a cluster": {"on_each_member's_sign": {"agree": 2, "disagree": 0}, "on_each_pair's_order": {"agree": 0, "disagree": 0, "too_close_to_tell": 1}}, "all methods": {"on_each_member's_sign": {"agree": 0, "disagree": 2}, "on_each_pair's_order": {"agree": 0, "disagree": 0, "too_close_to_tell": 1}}, "HSE06-D3(BJ) against r²SCAN+rVV10": {"on_each_member's_sign": {"agree": 2, "disagree": 0}, "on_each_pair's_order": {"agree": 0, "disagree": 0, "too_close_to_tell": 1}, "mean_difference": -0.085, "mean_absolute_difference_as_percent_of_the_mean_size": 29.3, "mean_absolute_difference_in_changes_between_members_as_percent_of_their_mean_size": null}, "rev-vdW-DF2 against r²SCAN+rVV10": {"on_each_member's_sign": {"agree": 2, "disagree": 0}, "on_each_pair's_order": {"agree": 0, "disagree": 0, "too_close_to_tell": 1}, "mean_difference": 0.02, "mean_absolute_difference_as_percent_of_the_mean_size": 6.9, "mean_absolute_difference_in_changes_between_members_as_percent_of_their_mean_size": null}, "RPBE against r²SCAN+rVV10": {"on_each_member's_sign": {"agree": 0, "disagree": 2}, "on_each_pair's_order": {"agree": 0, "disagree": 0, "too_close_to_tell": 1}, "mean_difference": 0.39, "mean_absolute_difference_as_percent_of_the_mean_size": 134.5, "mean_absolute_difference_in_changes_between_members_as_percent_of_their_mean_size": null}}}, {"quantity": "the reaction energy, in eV", "methods_and_checks": [{"for": ["Ge, at the two atoms of one dimer (bare Ge and bare Ge)"], "about": "Plane-wave PAW DFT on slabs in the DFT code, with no zero-point terms. A learned potential proposed the structures, r²SCAN+rVV10 converged them, and any other method is a single point on those. This sort of step missed our check against measurements. Against 3 measured activation energies of hydrides' and HCl's sticking on Si(001) and Ge(001), with zero-point terms added and the lowest of our mechanisms for each, r²SCAN+rVV10 was off by 0.33 eV on average (98% of their mean size), and too low in each. On the same structures the error was 0.26 eV (77%) in HSE06-D3(BJ), 0.21 eV (62%) in rev-vdW-DF2, 0.19 eV (57%) in RPBE. An apparent activation energy of sticking is only a rough measure of the saddle's energy from the gas. RPBE has no dispersion term, so can put a state that dispersion binds, as it does a large adsorbed molecule, far too high. The methods' agreement is therefore also counted without it. A value “on a cluster” is a hybrid's on the slab, corrected to the named method on a cluster that is cut from it, and so isn't independent of that hybrid's."}, {"for": ["Si, at the two atoms of one dimer (bare Si and bare Si)"], "about": "Plane-wave PAW DFT on slabs in the DFT code, with no zero-point terms. A learned potential proposed the structures, r²SCAN+rVV10 converged them, and any other method is a single point on those. This sort of step missed our check against measurements. Against 3 measured activation energies of hydrides' and HCl's sticking on Si(001) and Ge(001), with zero-point terms added and the lowest of our mechanisms for each, r²SCAN+rVV10 was off by 0.33 eV on average (98% of their mean size), and too low in each. On the same structures the error was 0.26 eV (77%) in HSE06-D3(BJ), 0.21 eV (62%) in rev-vdW-DF2, 0.19 eV (57%) in RPBE. An apparent activation energy of sticking is only a rough measure of the saddle's energy from the gas. RPBE has no dispersion term, so can put a state that dispersion binds, as it does a large adsorbed molecule, far too high. The methods' agreement is therefore also counted without it."}], "members": [{"member": "Ge, at the two atoms of one dimer (bare Ge and bare Ge)", "note": "Its own record lists a doubt.", "r²SCAN+rVV10": 0.61, "HSE06-D3(BJ)": 0.65, "rev-vdW-DF2": 0.84, "RPBE": 1.04, "ωB97M-V on a cluster": 0.56}, {"member": "Si, at the two atoms of one dimer (bare Si and bare Si)", "note": "Its own record lists a doubt. Its largest rise ends at a product far above its lowest.", "r²SCAN+rVV10": -0.12, "HSE06-D3(BJ)": -0.07, "rev-vdW-DF2": 0.0, "RPBE": 0.22}], "agreement": {"margin": 0.03, "all methods but RPBE and ωB97M-V on a cluster": {"on_each_member's_sign": {"agree": 1, "disagree": 0, "too_close_to_tell": 1}, "on_each_pair's_order": {"agree": 1, "disagree": 0}}, "all methods": {"on_each_member's_sign": {"agree": 1, "disagree": 1}, "on_each_pair's_order": {"agree": 1, "disagree": 0}}, "HSE06-D3(BJ) against r²SCAN+rVV10": {"on_each_member's_sign": {"agree": 2, "disagree": 0}, "on_each_pair's_order": {"agree": 1, "disagree": 0}, "mean_difference": 0.045, "mean_absolute_difference_as_percent_of_the_mean_size": 12.3, "mean_absolute_difference_in_changes_between_members_as_percent_of_their_mean_size": 1.4}, "rev-vdW-DF2 against r²SCAN+rVV10": {"on_each_member's_sign": {"agree": 1, "disagree": 0, "too_close_to_tell": 1}, "on_each_pair's_order": {"agree": 1, "disagree": 0}, "mean_difference": 0.175, "mean_absolute_difference_as_percent_of_the_mean_size": 47.9, "mean_absolute_difference_in_changes_between_members_as_percent_of_their_mean_size": 15.1}, "RPBE against r²SCAN+rVV10": {"on_each_member's_sign": {"agree": 1, "disagree": 1}, "on_each_pair's_order": {"agree": 1, "disagree": 0}, "mean_difference": 0.385, "mean_absolute_difference_as_percent_of_the_mean_size": 105.5, "mean_absolute_difference_in_changes_between_members_as_percent_of_their_mean_size": 12.3}}}]}